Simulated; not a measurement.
{"formula": "SrPdTeO6", "space_group": "P312", "property": "lattice thermal conductivity", "of": {"temperature_K": 300}, "method": {"name": "the phonons' Boltzmann equation with three-phonon, four-phonon and isotope scattering, and wave-like tunnelling between branches, on forces from r²SCAN", "program": "The DFT code, phono3py 4.13 and FourPhonon 1.3, with our own scripts for the force constants", "known_error": "In our test of r²SCAN near 300 K on 44 crystals that are bonded in three dimensions, it lay typically 13% above single crystals' measured values and 50% above polycrystals', and one in ten was off by a factor of 2."}, "notes": ["The crystal is taken as perfectly ordered, and any mixing of its elements on one kind of site, as in a solid solution, would usually lower the conductivity, and greatly if their masses differ widely.", "The conductivity is a mean over directions, for the perfect lattice as it is at 0 K, whether or not that survives to this temperature.", "The force constants were fitted to the forces in 158 randomly displaced supercells, with Born charges found by perturbation theory with r²SCAN.", "The strongest bonds set the cubic forces' share, which says little of a loosely held atom.", "The carriers' medians are weighted by the heat that each mode carries, and that of the free path needn't be the product of the other two. These medians follow whichever modes still carry the heat, so more scattering can raise them.", "The carriers' speed along a direction is only its part that way, and the figures that name no direction are of the mean.", "Branches are counted from the lowest at each wavevector.", "The phonons' mesh has 1,089 wavevectors, and a listed mode's share of the heat is that of all its equivalent wavevectors together. The modes nearest Γ also stand for the longer waves that the mesh misses, so their shares, and those of the lowest frequencies, depend on the mesh.", "Tunnelling between branches is in the conductivity, and is left out of the shares of the heat and of the medians.", "The grains' walls are taken to scatter every phonon. The values by axis within one grain include tunnelling.", "Wavevectors q are in the reciprocal axes of the conventional cell.", "The values leave out spin–orbit coupling.", "The remaining notes are on the crystal's structure and ground state.", "In our tests on compounds of Rh, Ir, Pd, Pt or Au with oxygen or a halogen, the gap in r²SCAN was typically 30 to 50% narrower than HSE06's, which may itself be too wide."], "structure": {"cell": {"a": 5.193, "c": 5.425}, "sites": [["Sr", "1a", 0, 0, 0], ["Pd", "1d", "1/3", "2/3", 0.5], ["Te", "1f", "2/3", "1/3", 0.5], ["O", "6l", 0.3756, 0.0094, 0.7004]], "relaxed_in": "r²SCAN", "starting_structure": "a calculated one, made by putting other elements into a structure from the Materials Project or the Crystallography Open Database and relaxing it with the learned potential PET-OMat"}, "values": {"conductivity_W_per_m_K": 9.9, "conductivity_by_axis_W_per_m_K": {"a": 12, "b": 12, "c": 4.8}, "isotopically_pure_conductivity_W_per_m_K": 10, "conductivity_in_100_nm_grains_W_per_m_K": 6.7, "conductivity_by_axis_within_one_100_nm_grain_W_per_m_K": {"a": 8.5, "b": 8.5, "c": 3.1}, "frequency_below_which_heat_is_carried_in_100_nm_grains_cm-1": {"50%": 88, "90%": 275}, "percent_of_heat_by_the_lowest_three_branches_in_100_nm_grains": 67, "lattice_thermal_diffusivity_mm2_per_s": 4.5, "isochoric_heat_capacity_MJ_per_m3_K": 2.18, "heat_carriers": {"median_free_path_nm": 33, "median_speed_km_per_s": 2.7, "median_lifetime_ps": 13, "percent_of_heat_capacity_that_carries_half_the_heat": 2.7}, "heat_carriers_along_the_best_direction": {"median_speed_km_per_s": 2.2, "median_lifetime_ps": 13, "percent_of_heat_capacity_that_carries_half_the_heat": 1.7}, "heat_carriers_along_the_worst_direction": {"median_speed_km_per_s": 1.6, "median_lifetime_ps": 15, "percent_of_heat_capacity_that_carries_half_the_heat": 0.81}, "frequency_below_which_heat_is_carried_cm-1": {"50%": 77, "90%": 210}, "percent_of_heat_by_frequency_cm-1": {"0 to 50": 24, "50 to 100": 48, "100 to 150": 9, "150 to 200": 9, "200 to 250": 2, "250 to 300": 3, "300 to 350": 3, "over 350": 2}, "percent_of_heat_by_branch": {"1": 19, "2": 26, "3": 31, "4": 2, "5": 1, "6": 4, "7 to 27": 17}, "modes_that_carry_the_most_heat": [{"branch": 3, "at": "q = (1/11, 0, 0)", "equivalent_wavevectors": 6, "frequency_cm-1": 43, "speed_km_per_s": 6.3, "lifetime_ps": 64, "percent_of_heat": 8.0}, {"branch": 3, "at": "q = (1/11, 0, 1/9)", "equivalent_wavevectors": 12, "frequency_cm-1": 51, "speed_km_per_s": 5.5, "lifetime_ps": 16, "percent_of_heat": 2.8}, {"branch": 1, "at": "q = (1/11, 0, 1/9)", "equivalent_wavevectors": 12, "frequency_cm-1": 27, "speed_km_per_s": 3.0, "lifetime_ps": 45, "percent_of_heat": 2.3}, {"branch": 3, "at": "q = (1/11, 1/11, 0)", "equivalent_wavevectors": 6, "frequency_cm-1": 72, "speed_km_per_s": 5.8, "lifetime_ps": 26, "percent_of_heat": 2.2}, {"branch": 3, "at": "q = (2/11, 0, 1/9)", "equivalent_wavevectors": 12, "frequency_cm-1": 87, "speed_km_per_s": 5.4, "lifetime_ps": 16, "percent_of_heat": 2.0}, {"branch": 3, "at": "q = (0, 0, 1/9)", "equivalent_wavevectors": 2, "frequency_cm-1": 31, "speed_km_per_s": 4.4, "lifetime_ps": 82, "percent_of_heat": 2.0}, {"branch": 2, "at": "q = (1/11, 0, 1/9)", "equivalent_wavevectors": 12, "frequency_cm-1": 28, "speed_km_per_s": 3.0, "lifetime_ps": 38, "percent_of_heat": 1.9}, {"branch": 3, "at": "q = (2/11, 0, 0)", "equivalent_wavevectors": 6, "frequency_cm-1": 84, "speed_km_per_s": 5.7, "lifetime_ps": 20, "percent_of_heat": 1.5}], "heat_capacity_weighted_anharmonic_linewidth_percent_of_frequency": 0.75, "cubic_forces_at_classical_thermal_displacements_percent_of_harmonic": 14, "four_phonon_percent_of_heat_carrying_phonons_scattering": 5, "tunnelling_percent_of_conductivity": 1}, "ground_state": {"method": "r²SCAN", "program": "dft", "energy_above_hull_meV_per_atom": 0, "magnetic_order": "none"}, "notes_on_the_results": {"notes": ["The conductivity would be 5% higher without four-phonon scattering, and 1% higher in the relaxation-time approximation.", "Our own correction for the longest sound waves, which phono3py's mesh samples poorly, gives 9% of the conductivity.", "By the fitted force constants, the lowest optical mode at Γ is 127 cm⁻¹, moving the atoms mostly perpendicular to c, with 78% of its kinetic energy on Sr; and the lowest mode of the waves that double the cell, at L, is 59 cm⁻¹, moving the atoms mostly perpendicular to c, with 37% of its kinetic energy on Sr, 26% on Te, 21% on O and 17% on Pd. A mode can be low because its atoms are heavy, so these shares needn't show which atom is held most loosely.", "A separate calculation of its harmonic spectrum, by frozen waves, found no imaginary mode at its own wavevectors."]}, "run_times": {"this_property": ["Drawing of randomly displaced supercells: 1 s on 4 vCPUs (Intel Xeon).", "r²SCAN single point, 160 runs: from 9 s (27 atoms, 12 k-points) to 30 s (45 atoms, 9 k-points) on 4 vCPUs (AMD EPYC), summing to 49 min.", "r²SCAN single point, 2 runs (45 atoms, 12 k-points): 13 to 14 s each on 16 vCPUs (AMD EPYC).", "r²SCAN DFPT permittivity and Born charges with their ground state (9 atoms, 150 k-points, further k-points of its own for the field's response): 8 s on 16 vCPUs (AMD EPYC).", "phono3py and FourPhonon, phonon Boltzmann transport with three-phonon scattering and randomly sampled four-phonon processes, after a fit of force constants to given forces (9 atoms, 1,089 three-phonon q-points): 3.9 min on 16 vCPUs (Intel Xeon).", "Together these used 4.4 vCPU-hours."]}}